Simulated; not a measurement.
{"formula": "MgNH", "space_group": "P6/m", "property": "point defect", "of": {"defect": "Mg vacancy", "site_is_one_of": [["Mg", "6j", 0.0709, 0.4269, 0], ["Mg", "6k", 0.1342, 0.7181, 0.5]]}, "method": {"name": "HSE06 supercell at one k-point, with the atoms held where r²SCAN left them after a search in PBEsol, and corrected for its size", "program": "VASP 6.6.1, with our DFT code for the band gap and the permittivities, and pydefect 0.10.1 for the correction"}, "notes": ["Charges from +2 to −2 were calculated, in a supercell of 108 atoms whose images lie 11.0 Å apart. There, at one mean-value k-point, away from Γ, VASP relaxed 31 defect structures with PBEsol, and then, with r²SCAN, the best at each charge that the defect held. A relaxation stops, often at its first step in the second functional, once it is predicted to gain under 4 meV more in the first or 8 meV in the second, and that gain is counted. One that runs out of steps may have up to 50 meV left. The size correction (after Kumagai and Oba) uses a static permittivity of 5.3 to 7.4 by axis.", "Only the nearest neighbours are listed, so longer bonds may be left out.", "The remaining notes are on the crystal's structure and ground state.", "A real form can lie above another if it is made at high pressure or temperature. DFT can also misrank two forms, as r²SCAN puts rutile above anatase, and hcp Co above bcc.", "The gap in r²SCAN is typically 20 to 30% too narrow, by our tests."], "caution": "Some of these results are doubtful; see the notes after them.", "structure": {"cell": {"a": 11.551, "c": 3.683}, "sites": [["Mg", "6j", 0.0709, 0.4269, 0], ["Mg", "6k", 0.1342, 0.7181, 0.5], ["N", "6j", 0.1376, 0.632, 0], ["N", "6k", 0.0756, 0.3459, 0.5], ["H", "6j", 0.2377, 0.6649, 0], ["H", "6k", 0.0571, 0.2493, 0.5]], "relaxed_in": "r²SCAN", "starting_structure": "a measured one from the Crystallography Open Database"}, "values": {"host_band_gap_eV": 3.51, "stable_charges": null, "transition_levels": [{"charges": "+2/+1", "above_valence_band_eV": 1.17, "below_conduction_band_eV": 2.34}, {"charges": "+1/-2", "above_valence_band_eV": null, "below_conduction_band_eV": null}]}, "ground_state": {"method": "r²SCAN", "program": "our DFT code", "energy_above_hull_meV_per_atom": 6, "magnetic_order": "none"}, "notes_on_the_results": {"notes": ["VASP then ran HSE06 on five of the defect's structures and on the perfect cell, with the atoms held. Those are the states that were stable in r²SCAN or might become so, and the hybrid hasn't tested any other charge. The valence-band top is the perfect cell's highest level, moved by r²SCAN's step from its k-point to the true top, and the gap of 3.5 eV is HSE06's by our DFT code.", "The study in r²SCAN has these doubts. The closed shell at a charge of 0 came out unstable beside a stable open one, from whose structure it wasn't started. So a lower form or spin of it may have been missed, and its energy and levels aren't settled. The hybrid ran only on its structures, so a level beside a charge of 0 isn't settled here either.", "As the Fermi level rises through the gap, the defect's charge seems to go from +2 to +1, then −2. (+2/+1) lies 1.17 eV above the valence-band top and 2.34 eV below the conduction-band bottom. (+1/−2) isn't settled, and came out 2.26 eV above the valence-band top and 1.25 eV below the conduction-band bottom. It takes more than one electron at once (negative U), and there the charge 0 lies 0.87 eV higher and −1 lies 0.48 eV higher.", "Counting from the valence-band top, the study from r²SCAN's energies, in the same gap, has (+2/+1) at 1.20 eV; (+1/−2) at 2.18 eV. Not all of that study's levels are settled.", "At a charge of −2, its 4 nearest N (at first 2.08 to 2.15 Å away) move by 0.1 to 0.4 Å outwards, and its nearest H (at first 2.44 Å away) moves about 0.75 Å inwards. At a charge of +1, with one unpaired electron and 89% of the atoms' spin on two N, one N atom nearby moves 3.6 Å, into the empty site, and then has 1 N at 1.19 Å. At a charge of +2, one H atom nearby moves 3.3 Å, into the empty site, and then has 1 N at 1.03 Å, and two N have formed a bond of 1.12 Å.", "At a charge of +2, HSE06 leaves a force of 1.8 eV/Å, net of any in the perfect cell, on an atom, so that state might gain up to some tenths of an eV by relaxing.", "At a charge of 0 at least one starting structure didn't settle, or rearranged the whole cell, and is left out. It didn't settle on every site, so a lower one may have been missed. At a charge of 0 or above, the vacancy's holes can bond the anions around it in many ways. So further starting structures brought those anions together, or moved one towards the empty site. The most promising new structures, if any, were also relaxed in r²SCAN, and count where it finds them clearly lower. A still lower one isn't ruled out.", "HSE06 often makes so wide a gap too narrow, by a few tenths of an eV or, in the widest, by over 2 eV, so levels may lie further from one edge or both than is given, and one just inside the true gap may be missed.", "The remaining notes are on the crystal's structure and ground state.", "The crystal lies 6 meV per atom above another structure of this formula, one from our own calculations in space group Pnma."], "on_the_method": {"known_error": "This sort of defect wasn't checked systematically, but donors' levels deeper than 0.1 eV were 0.3 eV from measured ones on average, and anion vacancies' 0.5 eV."}}, "run_times": {"this_property": ["Our DFT code, r²SCAN single point (36 atoms, 24 k-points): 11 s on 4 vCPUs (Intel Xeon).", "Our DFT code, HSE06 single point with band energies (36 atoms, 24 k-points, bands at 4 k-points): 2.4 min on 16 vCPUs (Intel Xeon).", "Our DFT code, r²SCAN single point with band energies (36 atoms, 72 k-points, bands at 4 k-points): 7 s on 16 vCPUs (AMD EPYC).", "Our DFT code, r²SCAN DFPT Γ-point phonons, permittivity and Born charges with their ground state (36 atoms, 72 k-points, further k-points of its own for the field's response): 1.7 min on 16 vCPUs (AMD EPYC).", "pydefect, finite-size charge corrections, 37 runs: 2 to 5 s each on 4 vCPUs, summing to 94 s.", "Its runs, timed or not, include those on the perfect crystal, and the semilocal search for the defect's structures."]}}